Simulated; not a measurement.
{"formula": "CdGa2O4", "space_group": "Fd-3m", "property": "band gap", "method": {"name": "HSE06, without phonons or spin–orbit coupling, but for the values that name the coupling", "program": "dft", "known_error": "In our tests on 31 oxides and halides of Zn, Cd, Ga, In, Ge, Sn or Sb, HSE06's gap was nearly always narrower than the measured one, by 0.55 eV on average."}, "notes": ["HSE06's band edges were sought on its k-mesh, at points where the ground state's bands lie at or near their edges, and where its own levels pointed to a narrower gap. So a place that symmetry doesn't fix is usually taken from those bands, and is only rough.", "Coordinates of k are in the reciprocal axes of the conventional cell."], "caution": "The crystal's structure or ground state is in some doubt; see the notes after the results.", "structure": {"origin_choice": 2, "cell": {"a": 8.613}, "sites": [["Cd", "8a", 0.125, 0.125, 0.125], ["Ga", "16d", 0.5, 0.5, 0.5], ["O", "32e", 0.2681, 0.2681, 0.2681]], "relaxed_in": "r²SCAN", "starting_structure": "a calculated one from the Materials Project"}, "values": {"band_gap_eV": 3.4, "gap_type": "indirect", "valence_top_at": "near k = (0.57, 0.57, 0)", "conduction_bottom_at": "Γ", "least_direct_gap_eV": 3.5, "least_direct_gap_at": "Γ", "band_gap_with_spin_orbit_eV": 3.4}, "measured": ["Measured: band gap 3.5 eV (powder, diffuse reflectance)."], "ground_state": {"method": "r²SCAN", "program": "dft", "energy_above_hull_meV_per_atom": 0, "band_gap_eV": 2.35, "magnetic_order": "none"}, "notes_on_the_results": {"notes": ["Spin–orbit coupling doesn't change the gap in r²SCAN on this structure, and so is taken not to change HSE06's.", "The remaining notes are on the crystal's structure and ground state.", "Learned potentials relaxed some other structures of this formula and put them higher, and DFT didn't calculate them, so one may still be lower."]}, "run_times": {"this_property": ["HSE06 single point with band energies (14 atoms, 4×4×4 k-mesh, bands at 1 k-point): 24 s on 16 vCPUs (Intel Xeon).", "r²SCAN+SOC single point with band energies (14 atoms, 4×4×4 k-mesh, with a search for the band edges over many further k-points): 7 s on 16 vCPUs (AMD EPYC).", "Together these used 8.3 vCPU-minutes.", "Of these, the runs added for a study of the band edges with spin–orbit coupling (methods run: r²SCAN+SOC) used 1.9 vCPU-minutes.", "A calculation may also rest on runs that weren't added for it."]}}